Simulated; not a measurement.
{"formula": "Ac2UPuN4", "space_group": "P2/m", "property": "band gap", "method": {"name": "HSE06, without phonons or spin–orbit coupling", "program": "dft", "known_error": "In our tests HSE06 left no gap in two magnets that are measured to have one of about 1 eV or more."}, "notes": ["The calculation keeps the crystal's symmetry, so it could miss a gap that needs orbitals or charges to order, or atoms to pair.", "The remaining notes are on the crystal's structure and ground state.", "A partly filled 5f shell has several states in r²SCAN, and a calculation can end in one that is up to 0.1 eV per atom above the lowest, with another gap and another ranking of the magnetic orders. In our tests, r²SCAN's volumes for metals with moments on uranium, plutonium or americium ran from 6% too small to 15% too large. In our tests against measurement, r²SCAN bound U₂N₃ too strongly, by 0.12 to 0.15 eV per atom, though it had UN's formation energy right.", "The ground state's moments on uranium and plutonium are the spins alone, without the orbital moments that spin–orbit coupling brings. The real moments on uranium and plutonium, and their order, may be quite different, and in many such metals they vanish.", "r²SCAN can give a metal moments that are too large, or that the real one lacks, and can choose the wrong order."], "caution": "The crystal's structure or ground state is in some doubt; see the notes after the results.", "structure": {"cell": {"a": 6.285, "b": 3.632, "c": 6.45, "beta": 108.62}, "sites": [["Ac", "1a", 0, 0, 0], ["Ac", "1e", 0.5, 0.5, 0], ["U", "1f", 0, 0.5, 0.5], ["Pu", "1g", 0.5, 0, 0.5], ["N", "2m", 0.2142, 0, 0.6931], ["N", "2n", 0.2425, 0.5, 0.3013]], "relaxed_in": "r²SCAN", "starting_structure": "a calculated one from the Alexandria database"}, "values": {"band_gap_eV": 0.0}, "ground_state": {"method": "r²SCAN", "program": "dft", "energy_above_hull_meV_per_atom": 7, "band_gap_eV": 0.0, "band_gap_with_spin_orbit_eV": 0.0, "magnetic_order": "antiferromagnetic"}, "notes_on_the_results": {"notes": ["The remaining notes are on the crystal's structure and ground state.", "DFT can miss strong correlation in the 5f bands of uranium and plutonium, so the real states at the Fermi level may be quite different."]}, "run_times": {"this_property": ["HSE06 single point with band energies (16 atoms, 32 k-points, bands at 9 k-points, spin-polarised): 20 min on 32 vCPUs (Intel Xeon).", "PBEsol+U single point, 3 runs (16 atoms, 8 k-points, spin-polarised): 27 s to 2.2 min each on 4 vCPUs (Intel Xeon), summing to 3.2 min.", "PBEsol+U search for the lowest filling of the orbitals (16 atoms, 8 k-points, spin-polarised, light settings): 79 s on 4 vCPUs (Intel Xeon).", "HSE06 single point with band energies, with its SCF unconverged, 2 runs (16 atoms, 32 k-points, bands at 9 k-points, spin-polarised): 2.4 to 4.1 min each on 32 vCPUs (Intel Xeon).", "Together these used 14 vCPU-hours."]}}